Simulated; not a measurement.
{"material": "amorphous SiO₂/largely crystalline HfO₂ with an oxide layer of 75% Y and 25% Ga", "family": "dipole layers between amorphous silica and largely crystalline hafnia", "design": {"dopant": "Ga", "codopant": "Y", "share": 75}, "added_cations_1e14_per_cm2": {"Ga": 1.81, "Y": 5.44}, "method": "Learned potentials made this structure. NEP89 quenched the two films, and PET-MAD relaxed them, and then, with every mass set to 25 u, melted the middle of the stack at 5000 K, held it at 3200 K for 4.5 ps, cooled it to 1400 K in 9 ps and then to 100 K, and relaxed it. r²SCAN at 500 eV (PAW, Γ point, dipole correction) then relaxed it for up to 12 steps, towards 0.12 eV/Å. Atoms tagged 0 stayed where the potentials put them, and those tagged 2 moved as one body. The undoped stacks' and crystalline oxides' values were calculated beforehand in the DFT code, with the same PAW files. A threshold shift is the vacuum step of a blank, which is the same stack with a layer of HfO₂, less this stack's.", "check_against_measurements": "This method missed its check: for six elements, differences between mean shifts were 0.32 V off, where 0.25 was allowed and predicting no change gives 0.44. That supports a large change's direction, and not its size. The other quantities are unchecked. No measured shift was compared for Ga. Measured with Y alone, in other stacks: −0.14 V for 0.1 nm of its oxide, and −0.22 V for 0.7 nm (Zheng et al., IEEE Transactions on Electron Devices, 2022).", "limits": "There is no silicon channel, gate metal or fixed charge, and the layer was put at the interface by hand. The potentials have no explicit long-range electrostatics. PET-MAD's energies favour large dipoles more than r²SCAN's do, so it probably exaggerates differences between layers. The slab's free faces can set its gap. The melt's height is fixed by an assumed volume for each oxide, which the added thickness mostly repeats.", "note": "This is one small glass. Its step scatters from glass to glass by 0.6 to 1.2 V, depending on the layer, so only the mean of many is a prediction. A state's shares are as the DFT code divides it among the atoms, and another division would give other shares.", "zero_of_the_shifts": "The blank only adds HfO₂ to HfO₂, which should shift nothing, yet its vacuum step lies 0.26 ± 0.05 V from that of the stack with no layer, for an unknown cause. So the zero of these shifts is unsure by about that much, and those from the blank were mostly more negative than the measured ones. This layer's mean shift is negative from the blank and positive from the stack with no layer, so the calculation doesn't show which way it moves a threshold.", "threshold_shift_of_all_cells_V": {"mean": -0.229, "standard_error": 0.067, "cells": 128, "mean_from_the_stack_with_no_layer": 0.036}, "r2SCAN": {"vacuum_step_hafnia_less_silica_eV": -1.076, "slab_gap_eV": 4.07, "highest_filled_state_shares": {"Si": 0.0, "O": 0.94, "Hf": 0.04, "Ga": 0.01, "Y": 0.0}, "lowest_empty_state_shares": {"Si": 0.06, "O": 0.56, "Hf": 0.05, "Ga": 0.08, "Y": 0.26}, "threshold_shift_V": 0.225, "largest_force_left_eV_per_angstrom": 0.867, "dopants": {"Ga": {"effective_coordination_number": 3.86, "oxygen_bond_angstrom": 1.848, "share_of_its_oxygens_on_Si": 0.29, "share_of_its_oxygens_on_Hf": 0.43}, "Y": {"effective_coordination_number": 4.87, "oxygen_bond_angstrom": 2.244, "share_of_its_oxygens_on_Si": 0.44, "share_of_its_oxygens_on_Hf": 0.56}}, "Si_O_Si_bridges": 41, "oxygens_on_one_Si": 14, "O_O_bonds": 0}, "structure_from_the_learned_potentials": {"cell_angstrom": [10.5, 10.5, 29.0], "elements": "Si O Si O O O O O O Si O O O O Si Si O Si O Si O O O O Si O Si Si O O Si O O Si Si Si O O O Si O Si O O O Si Si Si Si O O O O O O O O O O O Si Si O O Si O O Si O O O O O O O Hf Hf O O Hf O O O Hf O O Hf O Hf O O Hf O Hf O O Hf Hf O O Hf O O Hf O O O O Hf Hf Hf O O O O O Hf O Hf O O O O O O O O Hf Hf O O O Hf Hf Hf O O O O O O Hf Hf O O Ga O O O O Y O O O Y O O Y Y Ga O O Y Y", "tags": "00010100001101010001111001111001111101100101001000011001000111011110001111212111112121212121211111221211212122221112212222211211122122121222122211111111111111111111", "positions_angstrom": [[9.522, 5.212, 6.411], [1.116, 10.161, 7.621], [8.882, 2.516, 6.404], [8.582, 7.163, 10.563], [2.77, 6.05, 5.578], [4.078, 5.212, 13.573], [8.828, 3.955, 5.627], [6.67, 3.954, 8.977], [2.35, 8.626, 5.696], [1.227, 9.735, 6.032], [10.32, 9.161, 18.023], [9.316, 4.314, 9.98], [7.623, 1.512, 6.137], [4.413, 8.316, 10.013], [9.323, 7.994, 6.351], [3.347, 4.532, 9.117], [2.025, 3.406, 5.316], [4.542, 7.228, 8.862], [2.175, 1.933, 7.367], [2.901, 0.016, 11.217], [8.114, 1.058, 10.762], [0.727, 1.745, 9.602], [2.369, 1.55, 11.696], [5.944, 7.46, 8.043], [6.15, 8.318, 6.663], [4.513, 10.464, 11.399], [8.486, 4.926, 13.804], [9.736, 7.673, 9.485], [2.611, 0.085, 9.609], [8.635, 5.38, 7.778], [1.447, 2.0, 5.909], [6.779, 9.455, 10.231], [5.837, 2.448, 11.013], [1.344, 8.289, 13.107], [0.358, 4.813, 10.296], [0.762, 2.044, 11.233], [1.71, 0.561, 5.189], [4.134, 3.158, 9.442], [5.583, 8.266, 12.339], [3.375, 7.465, 6.147], [9.518, 6.581, 5.568], [7.019, 7.896, 16.796], [7.717, 8.217, 6.243], [4.331, 5.756, 9.51], [3.365, 7.484, 7.772], [2.111, 4.739, 6.292], [9.206, 7.347, 12.072], [8.258, 4.146, 8.754], [6.875, 0.624, 7.303], [3.033, 4.495, 7.588], [9.944, 7.774, 7.857], [1.833, 6.94, 13.895], [0.597, 3.658, 11.526], [5.924, 9.937, 6.755], [8.842, 2.826, 8.002], [9.481, 5.021, 15.121], [4.935, 7.755, 5.692], [0.576, 4.932, 6.791], [10.242, 9.147, 5.662], [9.53, 9.296, 9.887], [8.165, 10.248, 9.813], [5.708, 2.69, 9.424], [5.98, 1.523, 8.295], [0.312, 6.414, 9.844], [5.408, 9.11, 11.015], [9.239, 5.859, 12.702], [0.566, 8.987, 14.375], [1.67, 0.915, 8.519], [10.326, 1.927, 6.032], [8.086, 10.448, 8.148], [1.928, 4.582, 9.844], [2.264, 9.376, 12.232], [5.019, 1.146, 20.086], [8.507, 6.342, 20.076], [1.523, 4.655, 23.807], [10.281, 7.785, 19.641], [8.528, 6.1, 22.277], [8.551, 8.918, 19.934], [5.08, 8.86, 19.774], [8.579, 5.052, 18.489], [7.332, 0.371, 13.593], [1.514, 1.123, 20.165], [6.771, 2.265, 21.801], [10.327, 2.545, 19.689], [1.517, 2.212, 23.744], [6.876, 4.056, 18.152], [3.272, 3.508, 23.383], [3.091, 1.181, 18.109], [6.773, 3.514, 23.387], [10.306, 1.158, 18.223], [5.026, 9.906, 23.803], [1.517, 10.345, 18.556], [10.27, 7.507, 21.786], [3.289, 7.799, 19.638], [8.559, 1.123, 20.168], [10.277, 3.916, 17.933], [8.627, 10.445, 18.548], [3.259, 2.509, 19.628], [6.776, 10.234, 21.99], [8.529, 9.912, 23.801], [6.755, 2.53, 19.637], [3.276, 4.978, 21.991], [2.077, 3.597, 14.265], [6.756, 7.747, 19.74], [10.273, 10.234, 21.98], [4.979, 4.868, 16.218], [3.271, 2.257, 21.796], [3.175, 3.889, 18.048], [5.026, 0.849, 22.281], [10.276, 8.761, 23.369], [1.524, 0.846, 22.269], [10.265, 2.261, 21.79], [1.534, 5.518, 16.232], [1.484, 8.912, 20.004], [8.598, 3.642, 19.923], [8.524, 2.219, 23.753], [5.026, 6.097, 22.28], [5.73, 8.244, 15.93], [3.278, 8.76, 23.374], [6.786, 7.513, 21.795], [3.28, 7.506, 21.791], [3.278, 10.23, 21.983], [5.02, 4.658, 23.811], [3.088, 9.124, 18.078], [10.19, 6.489, 17.998], [1.526, 7.464, 23.739], [5.0, 3.611, 19.724], [1.608, 5.165, 18.356], [4.924, 5.016, 18.171], [8.536, 7.469, 23.752], [6.775, 4.985, 21.998], [6.956, 6.622, 17.873], [8.524, 0.853, 22.275], [1.525, 6.092, 22.273], [7.186, 1.984, 12.448], [5.019, 2.215, 23.757], [3.313, 6.391, 18.234], [5.031, 7.465, 23.75], [8.525, 4.663, 23.808], [10.275, 4.979, 21.987], [5.199, 6.335, 20.037], [6.781, 8.762, 23.379], [10.272, 3.509, 23.379], [1.527, 9.906, 23.794], [1.451, 6.384, 20.046], [2.588, 5.381, 14.66], [7.054, 5.599, 14.148], [0.271, 7.829, 11.975], [8.557, 8.445, 13.026], [7.048, 9.095, 17.947], [4.97, 10.4, 18.243], [5.588, 2.919, 13.636], [8.338, 3.417, 13.217], [10.005, 1.468, 15.328], [3.653, 3.226, 12.718], [6.952, 1.156, 18.157], [1.499, 3.677, 19.862], [0.33, 3.299, 15.657], [6.688, 8.716, 14.0], [5.571, 4.618, 14.542], [10.389, 1.157, 12.195], [8.342, 7.928, 15.871], [9.622, 0.096, 13.83], [10.452, 7.12, 15.764]]}, "structure_after_r2SCAN": {"cell_angstrom": [10.5, 10.5, 29.0], "elements": "Si O Si O O O O O O Si O O O O Si Si O Si O Si O O O O Si O Si Si O O Si O O Si Si Si O O O Si O Si O O O Si Si Si Si O O O O O O O O O O O Si Si O O Si O O Si O O O O O O O Hf Hf O O Hf O O O Hf O O Hf O Hf O O Hf O Hf O O Hf Hf O O Hf O O Hf O O O O Hf Hf Hf O O O O O Hf O Hf O O O O O O O O Hf Hf O O O Hf Hf Hf O O O O O O Hf Hf O O Ga O O O O Y O O O Y O O Y Y Ga O O Y Y", "tags": "00010100001101010001111001111001111101100101001000011001000111011110001111212111112121212121211111221211212122221112212222211211122122121222122211111111111111111111", "positions_angstrom": [[9.522, 5.212, 6.411], [1.116, 10.161, 7.621], [8.882, 2.516, 6.404], [8.72, 7.098, 10.527], [2.77, 6.05, 5.578], [4.615, 5.014, 13.234], [8.828, 3.955, 5.627], [6.67, 3.954, 8.977], [2.35, 8.626, 5.696], [1.227, 9.735, 6.032], [11.445, 9.629, 17.582], [9.3, 4.293, 9.997], [7.623, 1.512, 6.137], [4.508, 8.395, 9.946], [9.323, 7.994, 6.351], [3.357, 4.519, 9.13], [2.025, 3.406, 5.316], [4.542, 7.228, 8.862], [2.175, 1.933, 7.367], [3.115, 0.105, 11.006], [8.356, 1.059, 10.663], [0.744, 1.627, 9.652], [2.519, 1.547, 11.617], [5.944, 7.46, 8.043], [6.15, 8.318, 6.663], [4.722, 10.632, 11.213], [9.072, 4.879, 13.608], [9.844, 7.628, 9.449], [2.815, 0.187, 9.428], [8.635, 5.38, 7.778], [1.447, 2.0, 5.909], [6.964, 9.427, 10.298], [6.063, 2.454, 11.04], [1.76, 8.251, 12.709], [0.373, 4.743, 10.323], [0.861, 1.946, 11.285], [1.71, 0.561, 5.189], [4.213, 3.18, 9.536], [5.491, 8.368, 12.323], [3.375, 7.465, 6.147], [9.518, 6.581, 5.568], [7.987, 8.322, 16.46], [7.717, 8.217, 6.243], [4.324, 5.768, 9.518], [3.365, 7.484, 7.772], [2.111, 4.739, 6.292], [9.568, 7.268, 11.923], [8.258, 4.146, 8.754], [6.875, 0.624, 7.303], [3.033, 4.495, 7.588], [9.944, 7.774, 7.857], [2.296, 6.858, 13.362], [0.581, 3.526, 11.493], [5.924, 9.937, 6.755], [8.842, 2.826, 8.002], [10.049, 5.024, 14.929], [4.935, 7.755, 5.692], [0.576, 4.932, 6.791], [10.242, 9.147, 5.662], [9.643, 9.254, 9.831], [8.309, 10.221, 9.772], [5.782, 2.67, 9.451], [5.98, 1.523, 8.295], [0.381, 6.316, 9.72], [5.512, 9.174, 10.954], [9.892, 5.759, 12.465], [1.148, 8.958, 14.047], [1.67, 0.915, 8.519], [10.326, 1.927, 6.032], [8.086, 10.448, 8.148], [1.974, 4.498, 9.909], [2.601, 9.353, 11.867], [6.098, 1.572, 19.627], [9.593, 6.788, 19.656], [2.619, 5.07, 23.328], [11.351, 8.238, 19.17], [9.624, 6.515, 21.798], [9.631, 9.36, 19.376], [6.164, 9.302, 19.324], [9.591, 5.473, 18.105], [7.706, 0.274, 13.461], [2.576, 1.535, 19.68], [7.867, 2.679, 21.322], [11.371, 2.958, 19.228], [2.612, 2.626, 23.265], [7.918, 4.482, 17.73], [4.368, 3.922, 22.904], [4.19, 1.601, 17.637], [7.869, 3.929, 22.908], [11.506, 1.705, 17.58], [6.122, 10.321, 23.324], [2.63, 10.736, 18.088], [11.366, 7.922, 21.307], [4.387, 8.2, 19.162], [9.742, 1.524, 19.595], [11.215, 4.285, 17.502], [9.729, 10.93, 17.866], [4.321, 2.91, 19.173], [7.872, 10.649, 21.511], [9.625, 10.327, 23.322], [7.813, 2.953, 19.186], [4.372, 5.393, 21.512], [2.469, 3.523, 14.053], [7.871, 8.239, 19.321], [11.368, 10.648, 21.501], [5.94, 5.215, 15.854], [4.367, 2.672, 21.316], [4.231, 4.292, 17.636], [6.122, 1.264, 21.802], [11.372, 9.176, 22.89], [2.62, 1.26, 21.79], [11.36, 2.676, 21.31], [2.415, 5.782, 15.82], [2.591, 9.329, 19.553], [9.643, 4.067, 19.541], [9.62, 2.634, 23.274], [6.122, 6.512, 21.801], [6.571, 8.509, 15.759], [4.373, 9.174, 22.894], [7.882, 7.927, 21.316], [4.375, 7.92, 21.312], [4.374, 10.645, 21.504], [6.116, 5.073, 23.332], [4.192, 9.542, 17.622], [11.192, 6.892, 17.558], [2.621, 7.879, 23.26], [6.052, 4.032, 19.31], [2.66, 5.551, 17.907], [5.964, 5.436, 17.788], [9.631, 7.883, 23.273], [7.871, 5.4, 21.519], [8.031, 7.06, 17.514], [9.62, 1.268, 21.796], [2.621, 6.507, 21.794], [7.634, 1.914, 12.384], [6.115, 2.63, 23.278], [4.336, 6.789, 17.755], [6.127, 7.88, 23.271], [9.621, 5.077, 23.329], [11.37, 5.394, 21.508], [6.238, 6.784, 19.575], [7.877, 9.177, 22.9], [11.367, 3.923, 22.9], [2.623, 10.321, 23.315], [2.513, 6.803, 19.568], [3.062, 5.308, 14.192], [7.633, 5.65, 13.686], [0.565, 7.895, 11.67], [8.931, 8.32, 12.908], [8.074, 9.595, 17.482], [6.063, 10.832, 17.778], [6.12, 2.828, 13.588], [8.821, 3.336, 13.185], [10.254, 1.226, 15.492], [4.222, 2.992, 12.531], [7.996, 1.646, 17.691], [2.537, 4.091, 19.398], [0.77, 3.118, 15.561], [7.001, 8.561, 13.702], [6.177, 4.638, 14.236], [10.552, 1.042, 12.307], [9.249, 8.323, 15.486], [9.901, -0.173, 13.947], [11.222, 7.162, 15.352]]}, "run_times": ["melt and quench of 2 cells with the learned potential PET-MAD, 64 runs (164 atoms): 2,831 to 5,038 s each on 4 vCPUs (AMD EPYC, Intel Xeon).", "r²SCAN relaxation, 128 runs (164 atoms): 103 to 878 s each on 16 vCPUs (AMD EPYC, Intel Xeon).", "HSE06 single point, 4 runs (164 atoms): 434 to 702 s each on 16 vCPUs (AMD EPYC, Intel Xeon)."]}